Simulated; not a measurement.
{"formula": "TaNbFe2Sb2", "space_group": "Pm", "property": "effective masses", "method": {"name": "r²SCAN without spin–orbit coupling or phonons, as the bare bands' conductivity masses, averaged over each edge's carriers at 300 K", "program": "The DFT code and BoltzTraP2 26.3.1", "known_error": "We have no test on the edges of a gap that may lie between d levels, whose masses depend strongly on the functional."}, "notes": ["A carrier's mass is the harmonic mean over directions.", "The distance to the next band is the least at one k-point, among the states within 0.1 eV of the edge.", "Coordinates of k are in the reciprocal axes of the conventional cell."], "caution": "The crystal's structure or ground state is in some doubt; see the notes after the results.", "values": {"electron_mass_mₑ": 0.38, "electron_masses_by_direction_mₑ": {"normal to the ab plane": 0.33, "along b": 0.41, "along a": 0.42}, "electron_density_of_states_mass_mₑ": 0.44, "effective_density_of_conduction_states_at_300_K_per_cm3": 7.2e+18, "conduction_bottom_at": "zone-boundary point k = (0, 0.5, 0.5)", "distance_to_the_next_conduction_band_eV": 0.07, "hole_mass_mₑ": 1.0, "hole_density_of_states_mass_mₑ": 3.2, "effective_density_of_valence_states_at_300_K_per_cm3": 1.4e+20, "valence_top_at": "zone-boundary point k = (0, 0, 0.5)", "distance_to_the_next_valence_band_eV": 0.0}, "structure": {"cell": {"a": 8.371, "b": 4.185, "c": 12.556, "beta": 109.47}, "sites": [["Ta", "1a", 0, 0, 0], ["Ta", "1a", 0.25, 0, 0.5], ["Ta", "1a", 0.5, 0, 0], ["Ta", "1b", 0.125, 0.5, 0.75], ["Nb", "1a", 0.75, 0, 0.5], ["Nb", "1b", 0.375, 0.5, 0.25], ["Nb", "1b", 0.6251, 0.5, 0.7501], ["Nb", "1b", 0.875, 0.5, 0.25], ["Fe", "1a", 0.1876, 0, 0.8751], ["Fe", "1a", 0.4371, 0, 0.3751], ["Fe", "1a", 0.6877, 0, 0.8753], ["Fe", "1a", 0.9381, 0, 0.3752], ["Fe", "1b", 0.0623, 0.5, 0.1246], ["Fe", "1b", 0.3121, 0.5, 0.625], ["Fe", "1b", 0.5622, 0.5, 0.1245], ["Fe", "1b", 0.8131, 0.5, 0.6252], ["Sb", "1a", 0.1249, 0, 0.2499], ["Sb", "1a", 0.3746, 0, 0.75], ["Sb", "1a", 0.6248, 0, 0.2497], ["Sb", "1a", 0.8757, 0, 0.7503], ["Sb", "1b", 0.0006, 0.5, 0.5003], ["Sb", "1b", 0.2499, 0.5, 0.9997], ["Sb", "1b", 0.4995, 0.5, 0.5001], ["Sb", "1b", 0.75, 0.5, 0]], "relaxed_in": "r²SCAN", "starting_structure": "a calculated one from the Open Quantum Materials Database"}, "ground_state": {"method": "r²SCAN", "program": "dft", "energy_above_hull_meV_per_atom": 0, "magnetic_order": "none"}, "notes_on_the_results": {"notes": ["The remaining notes are on the crystal's structure and ground state.", "Without spin–orbit coupling, a narrow gap in r²SCAN of a compound of Sb, Te, Hg or Tl can be too wide as well as too narrow."]}, "run_times": {"this_property": ["r²SCAN single point with band energies, 6 runs (24 atoms, 60 k-points): from 44 s (bands at 42 k-points) to 3.2 min (bands at 320 k-points) on 16 vCPUs, summing to 12 min.", "BoltzTraP2, band interpolation and Boltzmann transport (24 atoms, 12 bands, 695 irreducible k-points): 22 s on 4 vCPUs (AMD EPYC).", "Together these used 3.1 vCPU-hours."]}}